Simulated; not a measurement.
{"formula": "CsCrW2O8", "space_group": "P-3m1", "property": "effective masses", "method": {"name": "r²SCAN+U without spin–orbit coupling or phonons, as the bare bands' conductivity masses, averaged over each edge's carriers at 300 K", "program": "The DFT code and BoltzTraP2 26.3.1"}, "notes": ["A carrier's mass is the harmonic mean over directions.", "The distance to the next band is the least at one k-point, among the states within 0.1 eV of the edge.", "The masses are averaged over magnetic domains.", "Spin–orbit coupling on its heavy atoms can change the masses markedly.", "The moments are held in their order, which a real crystal may have lost at 300 K. Another order, even of nearly the same energy, can halve or double a heavy mass.", "Values are capped at 50 mₑ. A heavier mass is only rough, and the interpolation's noise can make it far too light.", "These masses can depend strongly on the U, and with the same U two codes differed by a quarter in one of our tests. Real carriers in such a crystal may hop as small polarons, which are left out.", "The remaining notes are on the crystal's structure and ground state.", "In our tests on oxides, the gap in r²SCAN with a U missed measured ones by 0.5 eV on average, and was about as often too wide as too narrow.", "r²SCAN+U can choose the wrong magnetic order, or give one to a crystal that really has none."], "caution": "Some of these results are doubtful; see the notes after them.", "values": {"electron_mass_mₑ": 3.2, "electron_masses_by_direction_mₑ": {"in the ab plane": 2.2, "along c": "over 50"}, "electron_density_of_states_mass_mₑ": 4.6, "effective_density_of_conduction_states_at_300_K_per_cm3": 2.4e+20, "distance_to_the_next_conduction_band_of_its_spin_eV": 0.0, "hole_mass_mₑ": 4.9, "hole_masses_by_direction_mₑ": {"in the ab plane": 3.3, "along c": "over 50"}, "hole_density_of_states_mass_mₑ": 9.3, "effective_density_of_valence_states_at_300_K_per_cm3": 7.1e+20, "distance_to_the_next_valence_band_of_its_spin_eV": 0.05}, "structure": {"cell": {"a": 5.703, "c": 8.042}, "sites": [["Cs", "1a", 0, 0, 0], ["Cr", "1b", 0, 0, 0.5], ["W", "2d", "1/3", "2/3", 0.2899], ["O", "2d", "1/3", "2/3", 0.0734], ["O", "6i", 0.161, 0.839, 0.3574]], "relaxed_in": "r²SCAN+U (U = 1 eV on Cr and 3 eV on W)", "starting_structure": "a calculated one from the Open Quantum Materials Database"}, "ground_state": {"method": "r²SCAN+U", "program": "dft", "energy_above_hull_meV_per_atom": 46, "magnetic_order": "antiferromagnetic"}, "notes_on_the_results": {"notes": ["Electrons: 2.18 mₑ in the ab plane and 100 along c, with a harmonic mean of 3.23. Their density-of-states mass, with all bands and valleys, is 4.56 mₑ. At the edge's own wavevector, the next band of its spin lies 0.05 eV higher. Among the states within 0.1 eV of the edge, that vertical distance falls to zero.", "Holes: 3.31 mₑ in the ab plane and 490 along c, with a harmonic mean of 4.95. Their density-of-states mass, with all bands and valleys, is 9.32 mₑ. At the edge's own wavevector, the next band of its spin lies 0.13 eV lower. Among the states within 0.1 eV of the edge, that vertical distance falls to about 0.05 eV.", "The magnetic cell is twice as large as the crystal's primitive cell. That folds the bands, so the next band can be the same one, brought from another wavevector."], "on_the_method": {"known_error": "We have no test on magnets or on bands as narrow as its electrons' and holes', whose masses depend strongly on the functional and the U, and whose real carriers often hop as small polarons."}}, "run_times": {"this_property": ["r²SCAN+U single point with band energies, 6 runs (24 atoms, 144 k-points, spin-polarised): from 30 s (bands at 1 k-point) to 4.8 min (bands at 320 k-points) on 16 vCPUs, summing to 13 min.", "BoltzTraP2, band interpolation and Boltzmann transport (24 atoms, 12 bands, 554 irreducible k-points): 8 s on 4 vCPUs (AMD EPYC).", "Together these used 3.4 vCPU-hours."]}}